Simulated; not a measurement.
{"formula": "Rb6Sn5I6F10", "space_group": "C2/m", "property": "Bader charges", "method": {"name": "r²SCAN+rVV10, with Bader's analysis of the density", "program": "our DFT code", "known_error": "In our tests on over 100 crystals, our DFT code's and VASP's mean charges of an element differed by 0.01 e in the median, and by about 0.3 e at most, in perchlorates, where our DFT code's match a calculation with all the electrons."}, "notes": ["Sites are numbered by element in the order of the structure's list, and are given only where an element's atoms differ by 0.05 e or more.", "A Bader charge is not an oxidation state: in a salt it's usually smaller, and in an alloy it also counts how the atoms share the space.", "Our own script averages the atoms' charges, and gives any maximum of the density on a bond between two like atoms of a non-metal or metalloid to those atoms.", "The values leave out spin–orbit coupling.", "The remaining notes are on the crystal's structure and ground state.", "The gap of a halide in r²SCAN+rVV10 is typically 25 to 35% too narrow, by our tests.", "With spin–orbit coupling a gap in r²SCAN+rVV10 is usually too narrow, so it needn't be nearer the real one than the gap without."], "caution": "The crystal's structure or ground state is in some doubt; see the notes after the results.", "values": {"mean_charges_e": {"Rb": 0.88, "Sn": 1.36, "I": -0.66, "F": -0.81}, "charges_of_unlike_sites_e": {"Sn1": 0.98, "Sn2": 1.45, "Sn3": 1.45, "I1": -0.62, "I2": -0.72, "I3": -0.67, "I4": -0.64}, "mean_basin_volumes_Å3": {"Rb": 27.4, "Sn": 25.4, "I": 50.9, "F": 16.8}}, "structure": {"cell": {"a": 20.319, "b": 6.372, "c": 12.493, "beta": 108.79}, "sites": [["Rb", "4i", 0.1089, 0, 0.5678], ["Rb", "4i", 0.2404, 0, 0.3624], ["Rb", "4i", 0.3921, 0, 0.1793], ["Sn", "2a", 0, 0, 0], ["Sn", "4i", 0.2592, 0, 0.8528], ["Sn", "4i", 0.3913, 0, 0.6596], ["I", "2b", 0, 0.5, 0], ["I", "2d", 0, 0.5, 0.5], ["I", "4i", 0.0116, 0, 0.2575], ["I", "4i", 0.1609, 0, 0.0422], ["F", "4i", 0.2958, 0, 0.7093], ["F", "8j", 0.1648, 0.2829, 0.4555], ["F", "8j", 0.1908, 0.2194, 0.757]], "relaxed_in": "r²SCAN+rVV10", "starting_structure": "a calculated one from the Materials Cloud three-dimensional crystals database, as copied in the data set Massive Atomic Diversity"}, "ground_state": {"method": "r²SCAN+rVV10", "program": "our DFT code", "energy_above_hull_meV_per_atom": 0, "magnetic_order": "none"}, "notes_on_the_results": {"notes": ["The remaining notes are on the crystal's structure and ground state.", "The ground state's band edges weren't searched for again with spin–orbit coupling, so its gap with that may be too wide."]}, "run_times": {"this_property": ["Our DFT code, r²SCAN+rVV10 single point with Bader charges (27 atoms, 60 k-points): 34 s on 16 vCPUs (AMD EPYC)."]}}